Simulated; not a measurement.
{"formula": "HfZr2Ni4Sb4", "space_group": "I-42m", "property": "piezoelectric response", "method": {"name": "r²SCAN, from the Berry phases and stresses of strained cells, the Born charges and the vibrations at Γ, at 0 K", "program": "dft", "known_error": "In our tests of r²SCAN on three crystals like wurtzite, d₃₃ was 2 to 20% from the measured one, and a soft crystal's coefficients, or those whose electrons' and atoms' parts largely cancel, can be much further off."}, "notes": ["The coefficients are the independent ones of one domain, in Voigt's notation, with x along a and y in the plane of a and b. e is for a held strain, and d for a free crystal. Both change sign in the inverted crystal.", "The values leave out spin–orbit coupling."], "caution": "Some of these results are doubtful; see the notes after them.", "structure": {"cell": {"a": 6.059, "c": 11.991}, "sites": [["Hf", "2a", 0, 0, 0], ["Zr", "4d", 0, 0.5, 0.25], ["Ni", "8i", 0.239, 0.239, 0.1283], ["Sb", "4c", 0, 0.5, 0], ["Sb", "4e", 0, 0, 0.2624]], "relaxed_in": "r²SCAN", "starting_structure": "a calculated one from the Open Quantum Materials Database"}, "values": {"largest_longitudinal_e_C_per_m2": 0.01, "largest_longitudinal_d_pC_per_N": 0.1, "largest_shear_d_pC_per_N": 0.4, "size_of_hydrostatic_d_pC_per_N": 0.0, "largest_longitudinal_g_mV_m_per_N": 0.4, "largest_thickness_coupling_k2_percent": 0.0, "largest_shear_thickness_coupling_k2_percent": 0.0, "largest_clamped_film_e31f_C_per_m2": 0.03, "largest_harvesting_figure_GPa": 0.01, "e_C_per_m2": {"e14": 0.0, "e36": 0.03}, "d_pC_per_N": {"d14": 0.0, "d36": 0.4}, "elastic_constants_GPa": {"C11": 223, "C12": 68.9, "C13": 67.9, "C33": 216, "C44": 63.4, "C66": 70.0}}, "ground_state": {"method": "r²SCAN", "program": "dft", "energy_above_hull_meV_per_atom": 1, "magnetic_order": "none"}, "notes_on_the_results": {"notes": ["The longitudinal e is largest in size along (x, y, z) = (0.58, 0.58, 0.58), at +0.01 C/m². Of that, −0.05 comes from the electrons with the atoms held, and +0.06 from the atoms' shifts, to which the vibration at 235 cm⁻¹ (46% Zr, 41% Ni and 13% Sb, by kinetic energy) gives +0.11.", "A plate's most nearly longitudinal thickness vibration has a coupling k² of under 0.1%, however the plate is cut. A shear thickness vibration's k² is under 0.1% in any cut.", "In a film that its substrate holds in the plane, the transverse coefficient e₃₁,f, which is the charge on its faces for a stretch in the plane, is up to 0.03 C/m² in size, with the film's normal along c. The harvesting figure e₃₁,f²/ε is under 0.1 GPa.", "In size, the largest longitudinal d is 0.1 pC/N, along (x, y, z) = (0.58, 0.58, 0.58). The largest voltage coefficient g of a plate with electrodes on its faces, which is d over the free crystal's permittivity, both along its normal, is 0.4 mV m/N, along (x, y, z) = (0.58, 0.58, 0.58). The largest shear coefficient of any cut is 0.4 pC/N in size, with the field along c, and the shear in the plane normal to the field. The crystal isn't polar, so an equal pressure on all sides gives no polarisation.", "No total e here reaches 0.1 C/m², and two programs' values can differ by 0.02 C/m², so e and the figures that follow from it are rough.", "The remaining notes are on the crystal's structure and ground state.", "Without spin–orbit coupling, a narrow gap in r²SCAN of a compound of Sb, Te, Hg or Tl can be too wide as well as too narrow."]}, "run_times": {"this_property": ["r²SCAN DFPT Γ-point phonons, permittivity and Born charges with their ground state (11 atoms, 5×5×5 k-mesh, further k-points of its own for the field's response): 93 s on 16 vCPUs (Intel Xeon).", "r²SCAN single point with Berry-phase polarisation, 5 runs (11 atoms, 6×6×6 k-mesh): 46 to 95 s each on 4 vCPUs (Intel Xeon), summing to 5.1 min.", "Together these used 45 vCPU-minutes."]}}